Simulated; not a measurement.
{"material": "monolayer InSe on Al(110)", "family": "contacts to monolayer semiconductors", "design": {"channel": "InSe", "contact": "Al", "face": "(110)"}, "system": "monolayer InSe on Al(110)", "channel": "InSe", "contact": "Al", "contact_structure": "fcc", "contact_face": "(110)", "method": "One unstrained sheet on a slab of the contact, relaxed in r²SCAN+rVV10 by our DFT code, with 0.1 eV of Gaussian smearing, from a structure that the learned potential PET-MAD had chosen and relaxed. The Fermi level and the electrostatic potential are from r²SCAN+rVV10 single points in our DFT code. The work of separation is from r²SCAN+rVV10 single points on the whole and its two parts, in our DFT code. The free sheet's HSE06 band edges, from our DFT code, with corrections for spin–orbit coupling and the k-mesh from r²SCAN+rVV10 in VASP 6.6.1 (our patched build), are placed by the electrostatic potential at the sheet's innermost atoms. The values are the cells' weighted mean. The sheet can shift the work function even of this contact's underside, so that is taken from a single point on each bare slab, with the contact's atoms left in place, in r²SCAN+rVV10 in our DFT code. The change in the vacuum level is counted from that bare underside too, so it includes any change that the sheet makes by moving the contact's top atoms.", "check_against_measurements": {"summary": "Against published spectra of 18 monolayers on clean conductors (such as those of Bruix et al.), hole barriers were 0.20 eV off (root mean square, and 0.64 at worst), and the change from one channel to another 0.13 eV off, while three monolayer transistors' electron barriers (Xing et al. and Liu et al.) were 0.16 to 0.63 eV under the calculated ones. The change from one contact to another is much less sure: in those spectra it was 0.23 eV off, no better than predicting no change (0.20), and in devices, mostly of thicker flakes that were calculated as one sheet, it was 0.34 eV off against 0.42, a gain that rests on one laboratory's series, with only 5 of 14 large calculated changes measured at half their size or more. One more measured contact gave no result, as its relaxation didn't settle. A later comparison, with one spectrum each of MoSSe, WSSe, PtTe₂, phosphorene, arsenene and PbI₂ (such as that of Sakano et al.), was worse: their hole barriers were 0.38 eV off (0.73 for phosphorene), and a change of channel 0.41 eV, against 0.73 for predicting none. Beyond those, only the dichalcogenides of Mo and W, PtSe₂, InSe and GaSe were compared. The other properties, the metallic compounds and most of the other contacts weren't.", "properties": {"electron barrier": {"bar": "missed, with an error of 0.23 eV in a change of contact in spectra, against 0.20 for predicting no change, though it met the bar in devices and, over all the spectra, for a change of channel", "least_change_taken_as_resolved": "0.45 eV"}, "hole barrier": {"bar": "missed, with an error of 0.23 eV in a change of contact in spectra, against 0.20 for predicting no change, though it met the bar in devices and, over all the spectra, for a change of channel", "least_change_taken_as_resolved": "0.45 eV"}}, "failed": {"a barrier's change between two contacts, against spectra": "an error in a change of 0.23 eV, against a bar of 0.40 and 0.20 for predicting no change, though it beat that against devices"}}, "limits": "This is an ideal, clean and static contact to an undoped sheet, unlike a metal that is evaporated straight onto one. The free sheet's edges are moved rigidly, which leaves out the contact's screening of the gap and the mixing of their states. Barriers read from transistors can be far lower. Only pure Fe, Co and Ni have spin, and no charge density wave is looked for, though a contact's free top layer can relax into one. A thin slab's work function and the change in its vacuum level swing with its thickness, and the sheet can settle differently on each slab. Here the two slabs' changes are 0.05 eV apart (1.3% of the work function).", "definitions": "The electron barrier is the sheet's conduction edge less the Fermi level, and the hole barrier the Fermi level less its valence edge. The spacing is between the two facing planes of atoms. The work of separation parts the two without letting either relax.", "free_sheet": {"structure": "GaSe type", "lattice_A": [4.007, 4.007], "ionisation_energy_eV": 6.473, "electron_affinity_eV": 4.061}, "values": {"electron_barrier_eV": 0.141, "hole_barrier_eV": 2.271, "work_function_of_slab_underside_eV": 4.002, "vacuum_level_change_on_adding_sheet_eV": 0.268, "rigid_work_of_separation_J_per_m2": 0.453, "spacing_between_outer_planes_A": 2.7}, "cells": [{"contact_thickness": "6 planes", "contact_strains": [0.0046, -0.0157], "area_A2": 55.62, "weight": 0.5, "values": {"electron_barrier_eV": 0.12, "hole_barrier_eV": 2.292, "work_function_of_slab_underside_eV": 3.971, "vacuum_level_change_on_adding_sheet_eV": 0.294, "rigid_work_of_separation_J_per_m2": 0.48, "spacing_between_outer_planes_A": 2.649}, "largest_force_eV_per_A": 0.032, "structure_from_learned_potential": {"cell_A": [[4.007, 0.0, 0.0], [0.0, 13.881, 0.0], [0.0, 0.0, 29.164]], "symbols": ["In", "In", "Se", "Se", "In", "In", "Se", "Se", "In", "In", "Se", "Se", "In", "In", "Se", "Se", "Al", "Al", "Al", "Al", "Al", "Al", "Al", "Al", "Al", "Al", "Al", "Al", "Al", "Al", "Al", "Al", "Al", "Al", "Al", "Al", "Al", "Al", "Al", "Al", "Al", "Al", "Al", "Al", "Al", "Al"], "positions_A": [[2.462, 10.22, 20.814], [2.438, 10.229, 17.984], [2.462, 12.547, 22.07], [2.474, 12.525, 16.617], [4.466, 13.713, 20.796], [4.474, 13.664, 17.973], [4.47, 16.005, 22.115], [4.457, 16.067, 16.69], [2.467, 17.184, 20.858], [2.46, 17.227, 18.04], [2.472, 19.481, 22.164], [2.541, 19.485, 16.63], [4.474, 20.623, 20.868], [4.526, 20.576, 18.048], [4.466, 22.959, 22.108], [4.436, 22.864, 16.67], [-0.004, -0.019, 13.893], [0.025, 2.757, 14.059], [-0.048, 5.559, 14.017], [0.019, 8.372, 14.054], [0.003, 11.147, 13.907], [1.999, 12.499, 12.625], [2.02, 1.412, 12.722], [1.99, 4.16, 12.731], [1.988, 6.961, 12.735], [2.021, 9.711, 12.722], [0.0, 11.105, 11.162], [0.0, 0.0, 11.162], [0.0, 2.776, 11.162], [0.0, 5.552, 11.162], [0.0, 8.329, 11.162], [2.004, 9.717, 9.816], [2.004, 12.493, 9.816], [2.004, 1.388, 9.816], [2.004, 4.164, 9.816], [2.004, 6.941, 9.816], [0.0, 8.329, 8.307], [0.0, 11.105, 8.307], [0.0, 0.0, 8.307], [0.0, 2.776, 8.307], [0.0, 5.552, 8.307], [2.004, 6.941, 7.0], [2.004, 9.717, 7.0], [2.004, 12.493, 7.0], [2.004, 1.388, 7.0], [2.004, 4.164, 7.0]]}, "structure_after_dft": {"cell_A": [[4.007, 0.0, 0.0], [0.0, 13.881, 0.0], [0.0, 0.0, 29.164]], "symbols": ["In", "In", "Se", "Se", "In", "In", "Se", "Se", "In", "In", "Se", "Se", "In", "In", "Se", "Se", "Al", "Al", "Al", "Al", "Al", "Al", "Al", "Al", "Al", "Al", "Al", "Al", "Al", "Al", "Al", "Al", "Al", "Al", "Al", "Al", "Al", "Al", "Al", "Al", "Al", "Al", "Al", "Al", "Al", "Al"], "positions_A": [[2.47, 10.236, 20.775], [2.442, 10.221, 17.965], [2.454, 12.558, 22.042], [2.467, 12.526, 16.606], [4.458, 13.707, 20.763], [4.466, 13.642, 17.969], [4.467, 16.025, 22.03], [4.446, 16.031, 16.662], [2.462, 17.198, 20.777], [2.449, 17.211, 17.988], [2.458, 19.491, 22.083], [2.526, 19.478, 16.602], [4.462, 20.653, 20.81], [4.513, 20.567, 18.015], [4.474, 22.973, 22.066], [4.435, 22.873, 16.646], [-0.009, -0.026, 13.915], [0.015, 2.753, 14.025], [-0.024, 5.542, 14.008], [0.009, 8.337, 14.02], [0.001, 11.125, 13.93], [1.999, 12.487, 12.648], [2.006, 1.394, 12.714], [2.001, 4.145, 12.717], [1.999, 6.943, 12.716], [2.008, 9.701, 12.722], [0.0, 11.105, 11.19], [0.0, 0.0, 11.19], [0.0, 2.776, 11.19], [0.0, 5.552, 11.19], [0.0, 8.329, 11.19], [2.004, 9.717, 9.819], [2.004, 12.493, 9.819], [2.004, 1.388, 9.819], [2.004, 4.164, 9.819], [2.004, 6.941, 9.819], [0.0, 8.329, 8.339], [0.0, 11.105, 8.339], [0.0, 0.0, 8.339], [0.0, 2.776, 8.339], [0.0, 5.552, 8.339], [2.004, 6.941, 7.053], [2.004, 9.717, 7.053], [2.004, 12.493, 7.053], [2.004, 1.388, 7.053], [2.004, 4.164, 7.053]]}}, {"contact_thickness": "7 planes", "contact_strains": [0.0046, -0.0157], "area_A2": 55.62, "weight": 0.5, "values": {"electron_barrier_eV": 0.162, "hole_barrier_eV": 2.25, "work_function_of_slab_underside_eV": 4.034, "vacuum_level_change_on_adding_sheet_eV": 0.242, "rigid_work_of_separation_J_per_m2": 0.426, "spacing_between_outer_planes_A": 2.75}, "largest_force_eV_per_A": 0.016, "structure_from_learned_potential": {"cell_A": [[4.007, 0.0, 0.0], [0.0, 13.881, 0.0], [0.0, 0.0, 30.621]], "symbols": ["In", "In", "Se", "Se", "In", "In", "Se", "Se", "In", "In", "Se", "Se", "In", "In", "Se", "Se", "Al", "Al", "Al", "Al", "Al", "Al", "Al", "Al", "Al", "Al", "Al", "Al", "Al", "Al", "Al", "Al", "Al", "Al", "Al", "Al", "Al", "Al", "Al", "Al", "Al", "Al", "Al", "Al", "Al", "Al", "Al", "Al", "Al", "Al", "Al"], "positions_A": [[2.608, 3.373, 22.338], [2.603, 3.38, 19.519], [2.618, 5.684, 23.621], [2.687, 5.646, 18.112], [4.621, 6.826, 22.323], [4.671, 6.77, 19.506], [4.615, 9.162, 23.561], [4.588, 9.044, 18.105], [2.612, 10.304, 22.261], [2.593, 10.284, 19.429], [2.602, 12.618, 23.545], [2.613, 12.605, 18.094], [4.605, 13.797, 22.283], [4.612, 13.728, 19.463], [4.611, 16.086, 23.609], [4.598, 16.115, 18.16], [-0.01, -0.021, 15.372], [0.038, 2.756, 15.517], [-0.048, 5.564, 15.496], [0.026, 8.368, 15.5], [0.005, 11.144, 15.374], [1.999, 12.5, 14.069], [2.018, 1.409, 14.158], [1.997, 4.166, 14.171], [1.992, 6.954, 14.165], [2.022, 9.713, 14.159], [0.0, 11.105, 12.642], [0.0, 0.0, 12.642], [0.0, 2.776, 12.642], [0.0, 5.552, 12.642], [0.0, 8.329, 12.642], [2.004, 9.717, 11.219], [2.004, 12.493, 11.219], [2.004, 1.388, 11.219], [2.004, 4.164, 11.219], [2.004, 6.941, 11.219], [0.0, 8.329, 9.805], [0.0, 11.105, 9.805], [0.0, 0.0, 9.805], [0.0, 2.776, 9.805], [0.0, 5.552, 9.805], [2.004, 6.941, 8.331], [2.004, 9.717, 8.331], [2.004, 12.493, 8.331], [2.004, 1.388, 8.331], [2.004, 4.164, 8.331], [0.0, 5.552, 7.0], [0.0, 8.329, 7.0], [0.0, 11.105, 7.0], [0.0, 0.0, 7.0], [0.0, 2.776, 7.0]]}, "structure_after_dft": {"cell_A": [[4.007, 0.0, 0.0], [0.0, 13.881, 0.0], [0.0, 0.0, 30.621]], "symbols": ["In", "In", "Se", "Se", "In", "In", "Se", "Se", "In", "In", "Se", "Se", "In", "In", "Se", "Se", "Al", "Al", "Al", "Al", "Al", "Al", "Al", "Al", "Al", "Al", "Al", "Al", "Al", "Al", "Al", "Al", "Al", "Al", "Al", "Al", "Al", "Al", "Al", "Al", "Al", "Al", "Al", "Al", "Al", "Al", "Al", "Al", "Al", "Al", "Al"], "positions_A": [[2.182, 3.224, 22.324], [2.167, 3.303, 19.539], [2.176, 5.522, 23.623], [2.193, 5.572, 18.185], [4.18, 6.679, 22.349], [4.192, 6.663, 19.561], [4.188, 9.012, 23.582], [4.16, 8.963, 18.192], [2.184, 10.146, 22.284], [2.16, 10.209, 19.484], [2.171, 12.463, 23.556], [2.175, 12.505, 18.15], [4.174, 13.627, 22.289], [4.178, 13.622, 19.497], [4.186, 15.933, 23.58], [4.168, 16.013, 18.211], [0.0, -0.025, 15.372], [0.008, 2.767, 15.491], [-0.004, 5.55, 15.44], [0.006, 8.338, 15.486], [0.003, 11.132, 15.382], [2.004, 12.492, 14.077], [2.007, 1.401, 14.169], [2.004, 4.152, 14.148], [2.004, 6.952, 14.147], [2.008, 9.706, 14.169], [0.0, 11.105, 12.639], [0.0, 0.0, 12.639], [0.0, 2.776, 12.639], [0.0, 5.552, 12.639], [0.0, 8.329, 12.639], [2.004, 9.717, 11.205], [2.004, 12.493, 11.205], [2.004, 1.388, 11.205], [2.004, 4.164, 11.205], [2.004, 6.941, 11.205], [0.0, 8.329, 9.772], [0.0, 11.105, 9.772], [0.0, 0.0, 9.772], [0.0, 2.776, 9.772], [0.0, 5.552, 9.772], [2.004, 6.941, 8.306], [2.004, 9.717, 8.306], [2.004, 12.493, 8.306], [2.004, 1.388, 8.306], [2.004, 4.164, 8.306], [0.0, 5.552, 6.988], [0.0, 8.329, 6.988], [0.0, 11.105, 6.988], [0.0, 0.0, 6.988], [0.0, 2.776, 6.988]]}}], "notes_on_the_results": {"notes": ["in the slab's own method the sheet's conduction edge lies at −0.01 eV from the Fermi level, so with 0.1 eV of smearing electrons enter that band and hold the Fermi level there; the electron barrier uses HSE06's edge with its spin–orbit shift, which lies at +0.15 eV from that one"]}, "run_times": ["starting structure from the learned potential PET-MAD, 2 runs (46 to 51 atoms): 40 to 44 s each on 16 vCPUs (AMD EPYC).", "r²SCAN+rVV10 relaxation in our DFT code, 2 runs (46 to 51 atoms): 70 to 277 s each on 16 vCPUs (AMD EPYC).", "r²SCAN+rVV10 single point in our DFT code, 2 runs (46 to 51 atoms): 47 to 114 s each on 16 vCPUs (AMD EPYC, Intel Xeon).", "r²SCAN+rVV10 single points on the whole and its two parts in our DFT code, 2 runs (46 to 51 atoms): 91 to 177 s each on 16 vCPUs (AMD EPYC, Intel Xeon).", "single point in r²SCAN+rVV10, in our DFT code, 2 runs (30 to 35 atoms): 25 to 28 s each on 8 vCPUs (AMD EPYC)."]}